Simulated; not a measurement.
{"formula": "CaMoO4", "space_group": "I4_1/a", "property": "the electronic and static permittivities, Born charges and optical vibrations at Γ", "method": {"name": "the dielectric response, starting from the crystal as relaxed in BLYP", "program": "our DFT code", "run_in": "BLYP", "as_run": ["Our DFT code calculated the response to a field and the vibrations at Γ by perturbation theory in BLYP, for the relaxed crystal."], "by_quantity": ["birefringence: BLYP, of the electrons alone, at long wavelengths; in size", "refractive index: BLYP, of the electrons alone, at long wavelengths"], "in_general": "Perturbation theory gives the electronic permittivity and, except in most magnets, the Born charges. Where it can't take the ground state's functional, another stands in. Harmonic vibrations give the ions' part. Against measurements, r²SCAN's electronic permittivity was typically 5% off (HSE06's 2%), at worst 31% high or 66% low, and the top frequency 3%. Across 120 crystals, r²SCAN's static permittivity was typically 4% off below 20, and 21% above. Our DFT code gives the electrons' response and force constants. A repeat uses VASP. Our own scripts take slopes where runs give only forces or Berry phases, impose symmetry and sum rules, find the modes, and apply Gonze and Lee's formulas."}, "notes": ["Our DFT code calculated the response to a field and the vibrations at Γ by perturbation theory in BLYP, for the relaxed crystal."], "structure": {"origin_choice": 2, "cell": {"a": 5.34, "c": 11.723}, "sites": [["Ca", "4a", 0, 0.25, 0.125], ["Mo", "4b", 0, 0.25, 0.625], ["O", "16f", 0.1434, 0.0061, 0.7081]], "relaxed_in": "BLYP", "starting_structure": "a measured one from the Crystallography Open Database"}, "values": {"electronic_permittivity": 3.77, "static_permittivity": 12.6, "refractive_index": 1.942, "birefringence": 0.001, "lowest_optical_vibration_at_Γ_in_cm⁻¹": 115, "highest_vibration_at_Γ_without_the_longitudinal_shift_in_cm⁻¹": 847, "highest_vibration_at_Γ_with_the_longitudinal_shift_in_cm⁻¹": 867}, "notes_on_the_results": {"notes": ["Electronic permittivity ε∞, with the ions held: 3.77 in the plane of a and b and 3.77 along c, with a mean of 3.77. Well below the gap and above the vibrations, the mean gives a refractive index of 1.942, and the birefringence is 0.001, with the lower index for a field along c.", "Born charges in e, as means over directions: Ca +2.92, Mo +4.21, O −1.78 (principal values −3.20, −1.15 and −0.99).", "Static permittivity, with the ions free and the cell held: 13.3 in the plane of a and b and 11.2 along c, with a mean of 12.6. Of the 8.79 that the ions add to the mean, 5.16 comes from the vibration at 167 cm⁻¹ (kinetic energy 77% Ca and 14% O), 1.34 from that at 156 cm⁻¹ (77% Ca and 18% Mo) and 0.73 from that at 243 cm⁻¹ (84% O and 13% Mo). The polar vibrations' mean frequency, weighted by what each adds and taken over inverse squares, is 183 cm⁻¹.", "Optical vibrations at Γ, without the longitudinal shift, run from 115 to 847 cm⁻¹, and number 33. The lowest one's kinetic energy is 73% Mo and 24% O, and the highest one's 100% O. With the field that a long polar wave brings, the highest frequency in any direction is 867 cm⁻¹, and that vibration's kinetic energy is 79% O and 21% Mo."]}, "run_times": {"this_calculation": ["Our DFT code, BLYP DFPT Γ-point phonons, permittivity and Born charges with their ground state (12 atoms, 75 k-points): 49 s on 16 vCPUs (Intel Xeon)."]}}